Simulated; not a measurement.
{"material": "A free film of polar orthorhombic (Pca2₁) HfO2 with (100) faces, 6 layers of cations thick, in a 1×2 cell, at its crystal's own lattice, bare, doped with 1 × (1 Al for Hf and 1 interstitial H) in the cell", "series": ["A free film of HfO2, 6 layers of cations thick, with 4 in each, at its crystal's own lattice, doped with 1 × (1 Al for Hf and 1 interstitial H) in the cell. What changes is the phase and its face.", "A free film of polar orthorhombic (Pca2₁) HfO2 with (100) faces, 6 layers of cations thick, in a 1×2 cell, at its crystal's own lattice, bare, doped with 1 × (a dopant's neutral group) in the cell. What changes is the dopant.", "A free film of a compound in the phase polar orthorhombic (Pca2₁) with (100) faces, 6 layers of cations thick, in a 1×2 cell, at its crystal's own lattice, bare, doped with 1 × (1 Al for the host's cation and 1 interstitial H) in the cell. What changes is the compound."], "method": "Plane-wave PAW DFT in VASP 6.6.1, with static nuclei and a 600 eV cutoff, on a neutral periodic film of Hf23AlO48H with 14 Å of vacuum and a dipole correction. It was cut from the crystal's r²SCAN+rVV10 structure (indexed on a cell of 5.225, 5.015 and 5.038 Å at 90.0°, 90.0° and 90.0°), with a face of 5.015 × 10.076 Å at 90.0°. Energies are on a 2×1 k-mesh that is shifted off Γ. Levels are on a 2×1 one with Γ, which can miss a band's edge, and so are HSE06's energies, as differences from r²SCAN+rVV10's. One-shot HSE06 is HSE06's energy and levels on r²SCAN+rVV10's orbitals, without self-consistency. There is no vibrational energy, substrate or electrode. The cell has 24 cation sites, 4 in each layer, so the dopants aren't dilute. At each depth the learned potential PET-MAD, with an electrostatic term of ours, searched their sites and surroundings, from the undoped film's r²SCAN+rVV10 structure. The dopants stay in the named layers of cations, or for an anion beside them, and anything that only balances their charge may lie about a layer further. The middle is only 2 layers under a face's, so it isn't the bulk. It is both central layers, which dopants may share, so the sign of the vacuum's step there can depend on which the search took. r²SCAN+rVV10 relaxed the lowest few, with every atom free and steps from PET-MAD, and the other functionals' values are single points on the lowest that keeps the phase, or failing that the lowest. For the solution energy the undoped film takes up 1 cation of corundum and 0.5 H2O and gives off 1 cation of monoclinic HfO2, with molecules as free ones at 0 K. By our own mark, a doped film keeps its phase if the bonds of the half of its cations that lie furthest from the dopants are, as vectors, within 0.16 Å of the undoped film's on average.", "known_errors": ["r²SCAN+rVV10's segregation energies, against 4 estimated from annealed surfaces (Y in ZrO2 and Al2O3, Ca in MgO and Mg in Al2O3): 143% off on average (our mark is 50%), and 3 are too large in size; 4 of 4 have the right sign. This missed our marks. Their trends across dopants, and the solution energies, are unchecked.", "The crystals' ionisation energies in HSE06, one-shot or self-consistent, against 9 from photoemission on oxides and GaN: 7% off on average (our mark is 10%), and 3 are too large in size; the changes between them are 71% off (mark 50%), and 24 of 27 go the right way. This missed our marks.", "A search with twice the effort, from another seed, found a lower form, by over 0.05 eV a cell, in 3 of 35 of the dopants' depths that keep their phase. The largest gain was 1.05 eV a cell, or 70% of their mean solution energy.", "In PBEsol, Quantum ESPRESSO's energies for each area differ from VASP's by 1.1% on average, in 82 of our bare films.", "On average over the 348 of our bare HfO2 films that had both, one-shot HSE06 differs from self-consistent HSE06 by 0.3% in the energy for each area, +0.05 eV (+0.6%) in the ionisation energy and +0.13 eV (+2.5%) in the gap.", "Another code, our DFT code, with its own PAW files, puts the polar, antipolar and tetragonal crystals' r²SCAN+rVV10 energies over the monoclinic's within 2.1 meV per cation of VASP's, and within 3.5%.", "A dopant's own empty level may be further off. One-shot gaps are wider than self-consistent ones by 10% in TiO2, 32% in CeO2, and within 5% of them in our other compounds that had both.", "A doped film often has several nearly tied forms, and which is lowest can change the vacuum's step by 1 eV, or as much as its whole size."], "doubts": ["Some of these results are doubtful; see the notes after them."], "thickness_at_the_crystal's_density_nm": 1.57, "segregation_energy_eV_per_Al": {"about": "The film's energy with the dopants there, over that with them in its middle.", "in the top layer": {"r²SCAN+rVV10": -1.702, "r²SCAN": -1.64, "PBEsol": -1.536, "LDA": -1.63, "one-shot HSE06": -1.704, "methods_agree_on_the_sign": "yes"}, "in the second layer": {"r²SCAN+rVV10": -0.874, "r²SCAN": -0.823, "PBEsol": -0.916, "LDA": -1.073, "one-shot HSE06": -0.865, "methods_agree_on_the_sign": "yes"}}, "about_the_edges": "Against the vacuum beside each face. The film's own edges are its last filled and first empty levels, wherever in the film they lie.", "the_undoped_film's_own_edges_eV": {"r²SCAN+rVV10": {"top": {"ionisation_energy": 7.66, "electron_affinity": 3.38}, "bottom": {"ionisation_energy": 7.66, "electron_affinity": 3.38}, "gap": 4.29}, "one-shot HSE06": {"top": {"ionisation_energy": 8.44, "electron_affinity": 2.91}, "bottom": {"ionisation_energy": 8.43, "electron_affinity": 2.9}, "gap": 5.53}}, "about_the_sites": "Coordinations are Hoppe's effective ones, with their weighted bond lengths, and charges are Bader's.", "with_the_dopants": {"in the top layer": {"search": "PET-MAD relaxed 575 starts, of which 20 left the phase, and r²SCAN+rVV10 relaxed 4. Of PET-MAD's starts, 3 came from the forms that like dopants or hosts take. The others ended -0.18 (out of the phase), +0.00 and +0.00 eV from this one.", "r²SCAN+rVV10_change_in_the_bonds_far_from_them_A": 0.02, "that_change_in_each_layer_from_the_top_A": [0.36, 0.18, 0.06, 0.03, 0.02, 0.01], "solution_energy_eV_per_Al": {"r²SCAN+rVV10": -1.193, "r²SCAN": -1.158, "PBEsol": -1.055, "LDA": -1.17, "one-shot HSE06": -1.141, "methods_agree_on_the_sign": "yes"}, "change_from_the_undoped_film_in_the_top's_vacuum_over_the_bottom's_eV": {"r²SCAN+rVV10": -0.14, "r²SCAN": -0.13, "PBEsol": -0.2, "LDA": -0.24}, "the_film's_own_edges_eV": {"r²SCAN+rVV10": {"top": {"ionisation_energy": 7.54, "electron_affinity": 3.23}, "bottom": {"ionisation_energy": 7.67, "electron_affinity": 3.37}, "gap": 4.31}, "one-shot HSE06": {"top": {"ionisation_energy": 8.31, "electron_affinity": 2.76}, "bottom": {"ionisation_energy": 8.45, "electron_affinity": 2.89}, "gap": 5.56}}, "r²SCAN+rVV10_sites": [{"what": "Al", "depth_under_the_top_layer_A": 0.22, "coordination": 3.9, "bond_A": 1.775, "bader_charge_e": 2.47}, {"what": "H", "depth_under_the_top_layer_A": -2.32, "distances_to_those_before_A": [3.82]}]}, "in the second layer": {"search": "PET-MAD relaxed 817 starts, of which 188 left the phase, and r²SCAN+rVV10 relaxed 3. Of PET-MAD's starts, 10 came from the forms that like dopants or hosts take. The others ended +0.05 and +0.08 eV from this one.", "r²SCAN+rVV10_change_in_the_bonds_far_from_them_A": 0.02, "that_change_in_each_layer_from_the_top_A": [0.62, 0.31, 0.07, 0.03, 0.02, 0.01], "solution_energy_eV_per_Al": {"r²SCAN+rVV10": -0.365, "r²SCAN": -0.341, "PBEsol": -0.435, "LDA": -0.613, "one-shot HSE06": -0.301, "methods_agree_on_the_sign": "yes"}, "change_from_the_undoped_film_in_the_top's_vacuum_over_the_bottom's_eV": {"r²SCAN+rVV10": 0.24, "r²SCAN": 0.24, "PBEsol": 0.19, "LDA": 0.19}, "the_film's_own_edges_eV": {"r²SCAN+rVV10": {"top": {"ionisation_energy": 7.92, "electron_affinity": 3.62}, "bottom": {"ionisation_energy": 7.67, "electron_affinity": 3.37}, "gap": 4.3}, "one-shot HSE06": {"top": {"ionisation_energy": 8.69, "electron_affinity": 3.14}, "bottom": {"ionisation_energy": 8.45, "electron_affinity": 2.89}, "gap": 5.55}}, "r²SCAN+rVV10_sites": [{"what": "Al", "depth_under_the_top_layer_A": 3.07, "coordination": 6.0, "bond_A": 1.912, "bader_charge_e": 2.52}, {"what": "H", "depth_under_the_top_layer_A": 1.14, "distances_to_those_before_A": [2.33]}]}, "in the middle": {"search": "PET-MAD relaxed 595 starts, of which 408 left the phase, and r²SCAN+rVV10 relaxed 6. Of PET-MAD's starts, 3 came from the forms that like dopants or hosts take. The others ended -0.37 (out of the phase), +0.06, +0.06, +0.20 and +0.20 eV from this one.", "r²SCAN+rVV10_change_in_the_bonds_far_from_them_A": 0.04, "that_change_in_each_layer_from_the_top_A": [0.12, 0.23, 0.24, 0.07, 0.03, 0.02], "solution_energy_eV_per_Al": {"r²SCAN+rVV10": 0.509, "r²SCAN": 0.482, "PBEsol": 0.481, "LDA": 0.46, "one-shot HSE06": 0.563, "methods_agree_on_the_sign": "yes"}, "change_from_the_undoped_film_in_the_top's_vacuum_over_the_bottom's_eV": {"r²SCAN+rVV10": -0.09, "r²SCAN": -0.09, "PBEsol": -0.09, "LDA": -0.09}, "the_film's_own_edges_eV": {"r²SCAN+rVV10": {"top": {"ionisation_energy": 7.59, "electron_affinity": 3.28}, "bottom": {"ionisation_energy": 7.67, "electron_affinity": 3.36}, "gap": 4.31}, "one-shot HSE06": {"top": {"ionisation_energy": 8.36, "electron_affinity": 2.8}, "bottom": {"ionisation_energy": 8.45, "electron_affinity": 2.89}, "gap": 5.56}}, "r²SCAN+rVV10_sites": [{"what": "Al", "depth_under_the_top_layer_A": 5.81, "coordination": 6.0, "bond_A": 1.931, "bader_charge_e": 2.52}, {"what": "H", "depth_under_the_top_layer_A": 4.02, "distances_to_those_before_A": [2.24]}]}}, "r²SCAN+rVV10_structure_with_the_dopants_in_the_top_layer": {"cell_A": [[5.015, 0.0, 0.0], [0.0, 10.076, 0.0], [0.0, 0.0, 30.4]], "fractional_positions": {"H": "0.8750 0.7672 0.7698", "O": "0.8562 0.7982 0.7403; 0.4301 0.0231 0.7311; 0.0066 0.2851 0.7288; 0.5017 0.5061 0.7259; 0.9116 0.0476 0.6761; 0.9971 0.5539 0.6733; 0.4243 0.7549 0.6662; 0.4969 0.2649 0.6624; 0.4406 0.0121 0.6458; 0.5131 0.5106 0.6422; 0.9866 0.2848 0.6386; 0.9119 0.8132 0.6385; 0.0725 0.5440 0.5868; 0.0482 0.0449 0.5858; 0.5164 0.7481 0.5742; 0.5462 0.2480 0.5728; 0.5218 0.9966 0.5626; 0.5389 0.4972 0.5595; 0.0358 0.7854 0.5527; 0.0718 0.2992 0.5492; 0.9362 0.0462 0.5007; 0.9436 0.5451 0.4997; 0.4642 0.7490 0.4868; 0.4678 0.2473 0.4858; 0.4647 0.9978 0.4763; 0.4720 0.4978 0.4749; 0.9391 0.7972 0.4635; 0.9426 0.2943 0.4619; 0.0624 0.0452 0.4137; 0.0625 0.5448 0.4134; 0.5341 0.7471 0.4006; 0.5376 0.2467 0.3999; 0.5320 0.9960 0.3884; 0.5324 0.4961 0.3875; 0.0590 0.7924 0.3767; 0.0632 0.2935 0.3757; 0.9519 0.0365 0.3260; 0.9536 0.5361 0.3256; 0.4776 0.7453 0.3158; 0.4776 0.2450 0.3153; 0.4815 0.9937 0.2976; 0.4833 0.4934 0.2970; 0.9588 0.7787 0.2902; 0.9583 0.2787 0.2896; 0.0071 0.0079 0.2366; 0.0081 0.5085 0.2362; 0.4970 0.7417 0.2305; 0.4961 0.2408 0.2302", "Hf": "0.2228 0.1518 0.6971; 0.6623 0.9005 0.6969; 0.7677 0.3990 0.6941; 0.7377 0.1262 0.6177; 0.7720 0.6417 0.6142; 0.2499 0.8751 0.6077; 0.2870 0.3758 0.6051; 0.2636 0.1232 0.5298; 0.2694 0.6210 0.5295; 0.7293 0.8741 0.5201; 0.7418 0.3716 0.5184; 0.7403 0.6234 0.4432; 0.7354 0.1216 0.4431; 0.2654 0.8717 0.4329; 0.2697 0.3714 0.4323; 0.2626 0.6228 0.3562; 0.2632 0.1228 0.3561; 0.7390 0.8711 0.3462; 0.7400 0.3708 0.3458; 0.7448 0.6249 0.2668; 0.7431 0.1248 0.2668; 0.2596 0.8683 0.2612; 0.2599 0.3682 0.2608", "Al": "0.3277 0.5954 0.6864"}}, "notes_on_the_results": {"doubts": ["The film with the dopants in the top layer is only metastable. Another, in which the bonds far from them change by 0.38 Å, lies 0.18 eV a cell lower in r²SCAN+rVV10. No barrier towards the lower film was calculated, so this one may only rest on a shoulder on the way there.", "With the host's own atoms put back, the film with the dopants in the second layer relaxes in PET-MAD to 0.42 eV over the undoped film, so its values probably include a lasting rearrangement of the host.", "The film with the dopants in the middle is only metastable. Another, in which the bonds far from them change by 0.33 Å, lies 0.37 eV a cell lower in r²SCAN+rVV10. No barrier towards the lower film was calculated, so this one may only rest on a shoulder on the way there.", "PET-MAD hasn't shown that the film with the dopants in the middle returns to its phase with the host's own atoms put back, so its values may include a lasting rearrangement of the host.", "The undoped film may have such a lower form too, whether or not its own record has found one, so this doesn't show that the dopants cause it."]}, "run_times": ["a crystal's r²SCAN+rVV10 relaxation in VASP, with steps from PET-MAD, 2 runs (10 to 12 atoms): 385 to 430 s each on 8 vCPUs (AMD EPYC).", "a search of the faces with the learned potential PET-MAD, 4 runs (36 to 72 atoms): 100 to 260 s each on 16 vCPUs (AMD EPYC, Intel Xeon).", "a film's r²SCAN+rVV10 relaxation in VASP, with steps from PET-MAD, 19 runs (36 to 73 atoms): 699 to 2,192 s each on 16 vCPUs (AMD EPYC, Intel Xeon).", "a search of the dopants' sites with the learned potential PET-MAD, 12 runs (73 atoms): 240 to 1,864 s each on 32 vCPUs (AMD EPYC, Intel Xeon).", "a search of the dopants' sites with the learned potential PET-MAD, 7 runs (73 atoms): 25 to 135 s each on 8 vCPUs (AMD EPYC, Intel Xeon).", "a film's single points in VASP, in r²SCAN+rVV10, r²SCAN, PBEsol and the LDA, with Bader's charges by critic2, 4 runs (72 to 73 atoms): 1,563 to 2,461 s each on 16 vCPUs (AMD EPYC, Intel Xeon).", "a film's one-shot HSE06 single point in VASP, after one in r²SCAN+rVV10, 4 runs (72 to 73 atoms): 925 to 1,059 s each on 16 vCPUs (AMD EPYC).", "a crystal's single points in VASP, in r²SCAN+rVV10, r²SCAN, PBEsol and the LDA, with Bader's charges by critic2, 2 runs (10 to 24 atoms): 283 to 468 s each on 8 vCPUs (AMD EPYC).", "a crystal's one-shot HSE06 single point in VASP, after one in r²SCAN+rVV10, 3 runs (10 to 24 atoms): 135 to 284 s each on 8 vCPUs (AMD EPYC).", "a crystal's r²SCAN+rVV10 relaxation in VASP, with steps from PET-MAD (12 atoms): 473 s on 16 vCPUs (AMD EPYC).", "a crystal's single points in VASP, in r²SCAN+rVV10, r²SCAN, PBEsol and the LDA, with Bader's charges by critic2 (12 atoms): 176 s on 16 vCPUs (AMD EPYC).", "a molecule's r²SCAN+rVV10 relaxation in VASP, and its single points in the other functionals (3 atoms): 457 s on 16 vCPUs (AMD EPYC)."]}